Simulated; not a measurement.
{"formula": "CuCdCl4·4H2O", "space_group": "P-1", "property": "phonon spectrum", "method": {"name": "harmonic phonons by finite displacements in r²SCAN+rVV10", "program": "The DFT code for the forces and phonopy 4.13 for the dynamical matrices, with our own scripts for the force constants, their interpolation and the sums", "known_error": "In our tests of r²SCAN on magnetic insulators, mostly with a U, the highest optical frequency at Γ, without any longitudinal shift, was typically 1% from the measured one and at worst 35% (17 crystals), and the entropy, which lacks the spins' part, up to 22% too low (4). Those tests had phonopy's usual interpolation, and not this one, which hasn't been tested against measurement. It's least sure for the softest sound waves, which it can make too stiff or too soft, and so for the displacements, above all in layers, chains or molecules."}, "notes": ["The force constants are from frozen waves at 8 distinct wavevectors, on a superlattice that is at least 7 Å across. One further wave was calculated apart, and the interpolation doesn't use it.", "The LO–TO splitting is from Born charges and ε∞ found by perturbation theory with PBEsol+U, on the crystal as relaxed in PBEsol+U, with a U of 7 eV on Cu, so the longitudinal modes and the highest frequency are less sure than the rest.", "The optical frequencies at Γ are without the shift of the longitudinal modes.", "The sums over the modes are given whether or not the crystal survives to each temperature, and leave out anharmonicity, thermal expansion and the spins' part.", "An instability between the calculated wavevectors could be missed, as could a weak one to a uniform strain.", "The Debye temperature is that of a Debye spectrum with the same mean frequency, and can lie far from the usual one, which rests on the sound waves.", "Wavevectors q are in the reciprocal axes of the conventional cell.", "The remaining notes are on the crystal's structure and ground state.", "Without a U, the gap in r²SCAN+rVV10 of a compound with moments on an open d shell can be several times too narrow.", "r²SCAN+rVV10 can choose the wrong magnetic order, or give one to a crystal that really has none."], "caution": "Some of these results are doubtful; see the notes after them.", "values": {"has_imaginary_modes": false, "highest_frequency_cm-1": 3698, "optical_frequencies_at_gamma_cm-1": [51, 70, 85, 97, 103, 107, 127, 133, 134, 140, 151, 155, 164, 167, 183, 184, 200, 203, 210, 253, 256, 273, 274, 287, 338, 341, 372, 451, 516, 531, 540, 588, 638, 723, 732, 948, 949, 1001, 1018, 1594, 1597, 1637, 1699, 3152, 3178, 3284, 3286, 3555, 3562, 3650, 3658], "highest_longitudinal_frequency_at_gamma_cm-1": 3698, "frequencies_at_zone_boundary_cm-1": {"q = (0, 0, 1/2)": [32, 39, 42, 43, 67, 85, 96, 102, 126, 127, 128, 134, 140, 147, 159, 165, 167, 183, 186, 198, 203, 228, 250, 253, 272, 291, 291, 336, 348, 373, 451, 517, 535, 540, 590, 629, 732, 733, 949, 955, 1002, 1018, 1596, 1608, 1636, 1699, 3153, 3187, 3284, 3323, 3556, 3566, 3650, 3658], "q = (0, 1/2, 0)": [32, 42, 53, 60, 71, 79, 82, 91, 108, 118, 121, 135, 136, 146, 160, 166, 182, 185, 190, 201, 203, 225, 241, 273, 274, 290, 298, 335, 343, 367, 448, 522, 525, 543, 588, 662, 728, 731, 956, 967, 987, 1024, 1590, 1595, 1647, 1697, 3150, 3216, 3273, 3294, 3553, 3568, 3650, 3670], "q = (0, 1/2, 1/2)": [37, 42, 44, 60, 72, 84, 92, 102, 108, 122, 122, 124, 144, 145, 163, 173, 173, 179, 181, 206, 216, 222, 226, 278, 281, 292, 300, 335, 351, 365, 448, 521, 528, 542, 593, 633, 729, 748, 956, 968, 987, 1025, 1586, 1601, 1642, 1697, 3149, 3215, 3267, 3303, 3554, 3564, 3650, 3663], "q = (1/2, 1/2, 1/2)": [49, 54, 65, 74, 87, 88, 106, 108, 120, 124, 131, 133, 151, 151, 170, 173, 184, 186, 199, 204, 211, 228, 232, 252, 263, 278, 284, 320, 341, 351, 453, 513, 532, 534, 598, 659, 724, 754, 899, 933, 973, 1044, 1595, 1598, 1636, 1709, 3156, 3159, 3292, 3292, 3551, 3556, 3653, 3663], "q = (1/2, 0, 0)": [51, 59, 67, 76, 79, 86, 107, 108, 121, 131, 135, 136, 153, 155, 166, 167, 175, 179, 196, 217, 217, 222, 238, 251, 257, 286, 298, 332, 333, 339, 445, 509, 527, 535, 601, 661, 728, 761, 901, 922, 980, 1045, 1592, 1606, 1638, 1705, 3153, 3173, 3278, 3301, 3552, 3554, 3653, 3661], "q = (1/2, 0, 1/2)": [51, 57, 62, 67, 80, 99, 104, 106, 114, 121, 139, 139, 147, 156, 169, 169, 174, 189, 193, 198, 220, 234, 240, 249, 256, 288, 295, 329, 336, 340, 445, 511, 526, 537, 599, 662, 723, 764, 902, 921, 980, 1045, 1597, 1600, 1637, 1707, 3154, 3172, 3281, 3298, 3552, 3555, 3653, 3662], "q = (1/2, 1/2, 0)": [54, 63, 69, 73, 85, 93, 101, 104, 106, 132, 134, 146, 155, 160, 166, 170, 182, 184, 199, 204, 218, 218, 233, 246, 265, 276, 287, 328, 336, 350, 453, 514, 530, 533, 600, 657, 728, 752, 898, 934, 972, 1044, 1592, 1602, 1636, 1707, 3155, 3159, 3289, 3296, 3553, 3554, 3653, 3664]}, "dispersion_cm-1": {"(ζ, 0, 0)": {"ζ = 0": [0, 0, 0, 51, 70, 85, 101, 103, 109, 127, 134, 134, 144, 151, 155, 167, 183, 184, 186, 203, 204, 221, 255, 256, 273, 279, 287, 341, 351, 378, 451, 516, 532, 541, 588, 655, 723, 732, 948, 954, 1004, 1018, 1594, 1597, 1645, 1699, 3152, 3186, 3284, 3320, 3555, 3562, 3650, 3661], "ζ = 1/4*": [37, 46, 67, 72, 78, 90, 96, 104, 108, 127, 130, 141, 150, 158, 162, 168, 177, 179, 187, 203, 212, 226, 242, 251, 269, 286, 290, 333, 342, 359, 447, 513, 528, 539, 595, 656, 727, 747, 923, 944, 988, 1034, 1592, 1601, 1641, 1701, 3153, 3178, 3279, 3309, 3553, 3556, 3652, 3661], "ζ = 1/2": [51, 59, 67, 76, 79, 86, 107, 108, 121, 131, 135, 136, 153, 155, 166, 167, 175, 179, 196, 217, 217, 222, 238, 251, 257, 286, 298, 332, 333, 339, 445, 509, 527, 535, 601, 661, 728, 761, 901, 922, 980, 1045, 1592, 1606, 1638, 1705, 3153, 3173, 3278, 3301, 3552, 3554, 3653, 3661]}, "(0, ζ, 0)": {"ζ = 0": [0, 0, 0, 51, 70, 85, 97, 103, 107, 127, 134, 136, 146, 151, 155, 164, 171, 183, 184, 203, 203, 211, 256, 273, 274, 287, 290, 341, 343, 377, 451, 517, 532, 541, 588, 650, 723, 739, 948, 957, 1002, 1018, 1594, 1599, 1649, 1699, 3152, 3214, 3284, 3299, 3555, 3573, 3650, 3681], "ζ = 1/4*": [23, 26, 41, 56, 63, 87, 90, 97, 109, 120, 130, 135, 140, 148, 160, 164, 175, 184, 194, 195, 205, 217, 252, 272, 275, 285, 295, 338, 344, 372, 449, 519, 528, 542, 588, 656, 725, 735, 951, 964, 993, 1022, 1592, 1597, 1648, 1698, 3151, 3215, 3279, 3297, 3554, 3570, 3650, 3675], "ζ = 1/2": [32, 42, 53, 60, 71, 79, 82, 91, 108, 118, 121, 135, 136, 146, 160, 166, 182, 185, 190, 201, 203, 225, 241, 273, 274, 290, 298, 335, 343, 367, 448, 522, 525, 543, 588, 662, 728, 731, 956, 967, 987, 1024, 1590, 1595, 1647, 1697, 3150, 3216, 3273, 3294, 3553, 3568, 3650, 3670]}, "(0, 0, ζ)": {"ζ = 0": [0, 0, 0, 51, 70, 85, 98, 103, 116, 127, 134, 139, 145, 151, 155, 165, 172, 184, 184, 203, 203, 220, 256, 256, 273, 287, 290, 338, 341, 377, 451, 517, 534, 541, 588, 640, 723, 732, 948, 950, 1002, 1018, 1594, 1612, 1637, 1699, 3152, 3188, 3284, 3320, 3555, 3572, 3650, 3664], "ζ = 1/4*": [19, 21, 41, 48, 61, 89, 96, 103, 119, 126, 133, 136, 143, 151, 157, 166, 169, 180, 186, 201, 204, 224, 252, 255, 272, 287, 292, 337, 345, 375, 451, 517, 534, 540, 589, 635, 728, 732, 949, 953, 1002, 1018, 1595, 1610, 1637, 1699, 3153, 3188, 3284, 3322, 3555, 3569, 3650, 3661], "ζ = 1/2": [32, 39, 42, 43, 67, 85, 96, 102, 126, 127, 128, 134, 140, 147, 159, 165, 167, 183, 186, 198, 203, 228, 250, 253, 272, 291, 291, 336, 348, 373, 451, 517, 535, 540, 590, 629, 732, 733, 949, 955, 1002, 1018, 1596, 1608, 1636, 1699, 3153, 3187, 3284, 3323, 3556, 3566, 3650, 3658]}}, "density_of_states": {"bin_width_cm-1": 200, "percent_of_modes": [36, 20, 9, 6, 6, 2, 0, 2, 5, 0, 0, 0, 0, 0, 0, 3, 4, 4, 4]}, "mean_frequency_cm-1": 885, "mean_frequency_by_element_cm-1": {"Cu": 170, "Cd": 99, "O": 421, "H": 1667, "Cl": 162}, "debye_temperature_of_the_mean_frequency_K": 1698, "widest_gap_cm-1": 1440, "branch_groups": [{"branches": 27, "range_cm-1": [0, 300], "kinetic_energy_percent": {"Cl": 44, "O": 29, "Cd": 11, "Cu": 10}}, {"branches": 3, "range_cm-1": [320, 402], "kinetic_energy_percent": {"H": 50, "O": 46}}, {"branches": 1, "range_cm-1": [445, 453], "kinetic_energy_percent": {"O": 84, "H": 14}}, {"branches": 3, "range_cm-1": [509, 543], "kinetic_energy_percent": {"H": 67, "O": 25}}, {"branches": 1, "range_cm-1": [588, 601], "kinetic_energy_percent": {"H": 91}}, {"branches": 1, "range_cm-1": [629, 670], "kinetic_energy_percent": {"H": 86, "O": 13}}, {"branches": 2, "range_cm-1": [723, 764], "kinetic_energy_percent": {"H": 95}}, {"branches": 3, "range_cm-1": [898, 1006], "kinetic_energy_percent": {"H": 96}}, {"branches": 1, "range_cm-1": [1018, 1045], "kinetic_energy_percent": {"H": 95}}, {"branches": 2, "range_cm-1": [1586, 1618], "kinetic_energy_percent": {"H": 92}}, {"branches": 1, "range_cm-1": [1636, 1653], "kinetic_energy_percent": {"H": 93}}, {"branches": 1, "range_cm-1": [1697, 1709], "kinetic_energy_percent": {"H": 94}}, {"branches": 2, "range_cm-1": [3149, 3236], "kinetic_energy_percent": {"H": 94}}, {"branches": 2, "range_cm-1": [3267, 3340], "kinetic_energy_percent": {"H": 94}}, {"branches": 2, "range_cm-1": [3551, 3580], "kinetic_energy_percent": {"H": 95}}, {"branches": 2, "range_cm-1": [3649, 3698], "kinetic_energy_percent": {"H": 94}}], "zero_point_energy_meV_per_atom": 164.6, "vibrational_free_energy_meV_per_atom": {"50 K": 164, "100 K": 162, "200 K": 151, "298 K": 134, "600 K": 51, "1000 K": -102}, "vibrational_entropy_J_per_K_mol_atoms": {"50 K": 2.3, "100 K": 6.7, "200 K": 14.2, "298 K": 19.8, "600 K": 31.7, "1000 K": 41.7}, "isochoric_heat_capacity_J_per_K_mol_atoms": {"50 K": 4.1, "100 K": 8.5, "200 K": 13.0, "298 K": 15.3, "600 K": 18.6, "1000 K": 20.7}, "isochoric_specific_heat_at_298_K_J_per_g_K": 0.705, "mean_on_site_force_constant_N_per_m": {"Cu": 184, "Cd": 90, "O": 574, "H": 258, "Cl": 65}, "rms_displacement_along_one_axis_at_298_K_Å": {"Cu": 0.138, "Cd": 0.136, "O": 0.158, "H": 0.224, "Cl": 0.144}, "rms_displacement_along_one_axis_at_0_K_Å": {"Cu": 0.052, "Cd": 0.046, "O": 0.075, "H": 0.152, "Cl": 0.062}, "rms_displacement_by_axis_at_298_K_Å": {"Cu": {"a": 0.148, "b": 0.133, "c": 0.14}, "Cd": {"a": 0.118, "b": 0.155, "c": 0.127}, "O": {"a": 0.178, "b": 0.149, "c": 0.153}, "H": {"a": 0.235, "b": 0.215, "c": 0.231}, "Cl": {"a": 0.137, "b": 0.158, "c": 0.135}}}, "structure": {"cell": {"a": 3.864, "b": 6.946, "c": 8.583, "alpha": 87.95, "beta": 83.01, "gamma": 74.74}, "sites": [["Cu", "1a", 0, 0, 0], ["Cd", "1f", 0.5, 0, 0.5], ["O", "2i", 0.1288, 0.7186, 0.9551], ["O", "2i", 0.2679, 0.494, 0.2092], ["H", "2i", 0.1098, 0.4097, 0.2459], ["H", "2i", 0.1531, 0.6399, 0.0541], ["H", "2i", 0.3542, 0.6634, 0.8853], ["H", "2i", 0.278, 0.5694, 0.3016], ["Cl", "2i", 0.1277, 0.737, 0.53], ["Cl", "2i", 0.4345, 0.0595, 0.8063]], "relaxed_in": "r²SCAN+rVV10", "starting_structure": "a measured one from the Crystallography Open Database"}, "ground_state": {"method": "r²SCAN+rVV10", "program": "dft", "energy_above_hull_meV_per_atom": 0, "magnetic_order": "antiferromagnetic", "kind_of_order_is_decided_in_this_method": false}, "notes_on_the_results": {"notes": ["For the interpolation, each force constant, apart from the dipoles' part, which is summed by Ewald's method, is shared among its pair's periodic images, with weights that fall as the seventh power of their distance, and the shares are then adjusted to meet Born and Huang's conditions of rotational invariance and zero stress. That leaves the modes at the superlattice's own wavevectors as they were calculated.", "Calculated apart, the lowest mode is 26 cm⁻¹ at q = (−1/4, 3/8, 1/8), where the interpolation gives 22.", "The zone's boundary is listed only where a wave doubles the cell. The softest mode there has 58% of its kinetic energy on Cd and 35% on Cl, and moves the atoms mostly along a. Cd moves furthest.", "The displacements are rough, since they rest on long waves that slide layers, chains or molecules past one another.", "The forces are those of its calculated antiferromagnetic order at 0 K.", "The dispersion's lines are in the reciprocal axes of the conventional cell, and run from Γ up to the wave that doubles the primitive cell. A point with * is interpolated, which is least sure for the lowest branches, and can make a real mode imaginary, or an imaginary one real. At ζ = 0 the longitudinal modes have their shift for that direction. On a superlattice under 10 Å across, a low mode with * can be off by half or more, as one was in our test of HfVGe.", "The remaining notes are on the crystal's structure and ground state.", "The magnetic order is undecided, since the lowest states are too close to rank with confidence.", "The gap depends on the order: in r²SCAN+rVV10 and on the same k-points, another state, with a net moment of 1.0 μB per formula unit, has a gap that is 0.07 eV narrower."]}, "run_times": {"this_property": ["r²SCAN+rVV10 single point, 287 runs (spin-polarised): from 19 s (36 atoms, 64 k-points) to 3.6 min (144 atoms, 12 k-points) on 16 vCPUs, summing to 3.7 h.", "PBEsol+U single point, 2 runs (36 atoms, 24 k-points, spin-polarised): 10 s each on 16 vCPUs (AMD EPYC).", "PBEsol+U search for the lowest filling of the orbitals (36 atoms, 8 k-points, spin-polarised, light settings): 31 s on 4 vCPUs (AMD EPYC).", "PBEsol+U relaxation, 2 runs (36 atoms, spin-polarised): 36 s (24 k-points, 12 steps) and 38 s (108 k-points, 2 steps) on 16 vCPUs (AMD EPYC).", "PBEsol+U single point with band energies, 2 runs (36 atoms, 108 k-points, spin-polarised): 43 s (bands at 82 k-points) and 53 s (bands at 111 k-points) on 16 vCPUs (AMD EPYC).", "PBEsol+U DFPT permittivity and Born charges with their ground state (36 atoms, 64 k-points, further k-points of its own for the field's response, spin-polarised): 72 s on 16 vCPUs (AMD EPYC).", "phonopy, phonon spectrum and thermal properties from given force constants (18 atoms): 9 s on 4 vCPUs (AMD EPYC).", "phonopy, phonon spectrum and thermal properties from given force constants (18 atoms): 88 s on 1 vCPU (Intel Xeon).", "phonopy, phonon density of states from given force constants (18 atoms): 33 s on 1 vCPU (Intel Xeon).", "phonopy, phonon dispersion from given force constants (18 atoms): 1 s on 1 vCPU (Intel Xeon).", "Together these used 60 vCPU-hours."]}}